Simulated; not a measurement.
{"formula": "Ba3RhPd", "space_group": "P2_1/m", "property": "magnetic moments under pressure", "method": {"name": "r²SCAN, from cells of slightly less and more volume with the shape and atoms relaxed, at 0 K", "program": "dft", "known_error": "In our tests of r²SCAN on three strongly magnetic metals, the net moment's fall with pressure was within 12% of the measured one in two of them, but three times too small in YFe₂, and in 29 crystals whose d ln m/d ln V was 1 or more, another meta-GGA found no magnetic order in half, and typically differed by a factor of two in the rest."}, "caution": "The crystal's structure or ground state is in some doubt; see the notes after the results.", "structure": {"cell": {"a": 8.746, "b": 4.755, "c": 8.993, "beta": 113.35}, "sites": [["Ba", "2e", 0.0901, 0.25, 0.2273], ["Ba", "2e", 0.3052, 0.25, 0.9097], ["Ba", "2e", 0.6429, 0.25, 0.4142], ["Rh", "2e", 0.0326, 0.25, 0.5427], ["Pd", "2e", 0.6528, 0.25, 0.8264]], "relaxed_in": "r²SCAN", "starting_structure": "a calculated one from the Alexandria database"}, "values": {"log_moment_slope_with_log_volume": null, "hydrostatic_bulk_modulus_GPa": null}, "ground_state": {"method": "r²SCAN", "program": "dft", "energy_above_hull_meV_per_atom": 50, "magnetic_order": "ferromagnetic", "kind_of_order_is_decided_in_this_method": false}, "notes_on_the_results": {"notes": ["Under pressure the stress doesn't follow the strain smoothly, as happens near a transition, so the numbers that follow may be far off, and don't count as results. With 2% less and more volume (steps of 0.02 in ln V), and the shape and atoms relaxed, in the same magnetic order, the pressure changes by +0.50 and −0.26 GPa, which is a bulk modulus of 19.1 GPa. Each 1% of volume changes a by 0.42%, b by −0.34% and c by 0.49%, and the angles too. The integral of the spin density's size, which is 0.10 μB per atom, changes by −3.85% when squeezed and by +7.49% when stretched. Those make no single slope, as where the spin state changes. The squeezed side alone gives a d ln m/d ln V of 1.92 and the stretched side 3.75, and neither counts as a result.", "The remaining notes are on the crystal's structure and ground state.", "The magnetic order is undecided, since the lowest states are too close to rank with confidence. DFT often gives a metal weak moments that the real one lacks, so this one's may not be real.", "The ground state leaves out spin–orbit coupling, which is strong on Rh, and can change or remove the moments, and with them the order and any gap."]}, "run_times": {"this_property": ["r²SCAN relaxation in a fixed cell, 9 runs (10 atoms, 270 k-points, spin-polarised): from 53 s to 2.4 min (both of those: 3 steps) on 16 vCPUs, summing to 12 min."]}}